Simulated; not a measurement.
{"material": "GaN with Ge on 12.5% of the cation sites and compensating vacancies on 4.17% of the cation sites, stress-free", "wanted": "its permittivity, stiffness and piezoelectric constants", "series": ["Wurtzites with 6 Ge on cation sites and 2 cation vacancies, in a cell of 48 formula units, stress-free: the host changes", "GaN with 6 X on cation sites and 2 cation vacancies, in a cell of 48 formula units, stress-free: the element X changes", "GaN with 3n Ge on cation sites and n cation vacancies, in a cell of 48 formula units, stress-free: the number n changes"], "method": "Plane-wave PAW DFT in our DFT code, at 0 K, in a neutral periodic cell of 48 formula units, Ga40Ge6N48, with a smooth cutoff centred at 570 eV (510 in HSE06). Structures were searched with the learned potential PET-MAD, and relaxed on the forces of r²SCAN+rVV10. The cations are in one fixed quasi-random arrangement. Vacancies and guest anions are on the lowest sites that a search of the stress-free phase found. The cell's a and c are relaxed, and it keeps its hexagonal shape. Values in r²SCAN, PBEsol, LDA and HSE06 are each relaxed again in that functional, on its own lattice. Gaps are between the last filled and the first empty level on four k-points that include Γ, after a search for lower electronic states. Optical permittivities and Born charges are by perturbation theory, on k-points that our DFT code refines. The ions' harmonic response, the stiffness and the Berry phases are by finite differences on a shifted 2×2×2 k-mesh, and in HSE06 on those four points.", "definitions": "Permittivities are relative and at fixed strain, stiffnesses are at fixed field, and piezoelectric constants are the proper ones. All are those of one domain, with no part from moving walls, hopping defects or a change of phase. Axis 3 is c, from a cation to the anion that it bonds along c, and the tensors are averaged about it. d33f = e33/C33 and e31f = e31 − e33·C13/C33 are a clamped film's, kt² = e33²/(e33² + ε₀·ε33·C33), and the sound speed is the longitudinal one at open circuit. The effective polar frequency is that at which one vibration with all the Born charges' strength would give the ions' part of the permittivity. The shifts are means along axis 3, for a field or a strain along it, and linearity is tested only there. Coordinations are Hoppe's effective ones.", "known_errors": ["Mean errors of r²SCAN+rVV10 against measurements at room temperature, with marks that were set beforehand: undoped wurtzites' stiffness, 5% on 15 values (mark 10%); undoped wurtzites' piezoelectric constants, 17% on 6 values (mark 20%); undoped wurtzites' static permittivity, 8% on 5 values (mark 15%); d33 in wurtzite alloys other than AlScN, 57% on 4 values (mark 30%), which misses; their gain in d33, 37% on 6 changes with doping (mark 50%); wurtzites' optical permittivity, 12% on 11 values (mark 10%) and 37% on 5 changes with doping (mark 50%), which misses.", "For GaN alone, the sizes were off by these amounts: static permittivity +0 to +1% (2 values); stiffness −2 to +5% (5 values); optical permittivity +1% (1 value).", "Most alloys' measured values are films' or resonators', and laboratories differ by up to about half, so that error may not all be the method's. Strained films, GaN's piezoelectric constants and hosts other than AlN, GaN and ZnO weren't checked against measurements.", "Against denser k-meshes, in three alloys, the semilocal permittivities, stiffnesses and e33 moved by 0.2% at most, and the shears' e by under 2%.", "In 8 polar cells VASP, along our DFT code's patterns of shifts, differed on average by 12.6% in the ions' part of ε33, 1.2% in e33 and 0.3% in C33.", "In 12 nitride alloys, the standard deviation between two or three quasi-random arrangements was 0 to 8% in e33, 1 to 12% in d33f and 0 to 5% in ε33."], "phases": {"wurtzite": {"static_permittivity_33": {"r²SCAN+rVV10": 10.78, "r²SCAN": 10.85, "PBEsol": 11.49, "LDA": 11.02, "HSE06": 10.49}, "static_permittivity_11": {"r²SCAN+rVV10": 9.77, "r²SCAN": 9.82, "PBEsol": 10.4, "LDA": 9.99, "HSE06": 9.45}, "optical_permittivity_33": {"r²SCAN+rVV10": 5.55, "r²SCAN": 5.54, "PBEsol": 6.07, "LDA": 5.86, "HSE06": 5.19}, "optical_permittivity_11": {"r²SCAN+rVV10": 5.4, "r²SCAN": 5.39, "PBEsol": 5.9, "LDA": 5.69, "HSE06": 5.06}, "e33_C_per_m2": {"r²SCAN+rVV10": 0.81, "r²SCAN": 0.74, "PBEsol": 0.78, "LDA": 0.85, "HSE06": 0.79}, "e31_C_per_m2": {"r²SCAN+rVV10": -0.39, "r²SCAN": -0.36, "PBEsol": -0.38, "LDA": -0.42, "HSE06": -0.37}, "e15_C_per_m2": {"r²SCAN+rVV10": -0.31, "r²SCAN": -0.28, "PBEsol": -0.29, "LDA": -0.32, "HSE06": -0.29}, "d33_pm_per_V": {"r²SCAN+rVV10": 2.9, "r²SCAN": 2.6, "PBEsol": 2.9, "LDA": 3.0, "HSE06": 2.8}, "d31_pm_per_V": {"r²SCAN+rVV10": -1.4, "r²SCAN": -1.3, "PBEsol": -1.4, "LDA": -1.5, "HSE06": -1.3}, "d15_pm_per_V": {"r²SCAN+rVV10": -3.4, "r²SCAN": -3.0, "PBEsol": -3.4, "LDA": -3.6, "HSE06": -3.1}, "d33f_pm_per_V": {"r²SCAN+rVV10": 2.18, "r²SCAN": 2.03, "PBEsol": 2.23, "LDA": 2.27, "HSE06": 2.13}, "e31f_C_per_m2": {"r²SCAN+rVV10": -0.59, "r²SCAN": -0.53, "PBEsol": -0.57, "LDA": -0.62, "HSE06": -0.56}, "thickness_coupling_kt2_percent": {"r²SCAN+rVV10": 1.8, "r²SCAN": 1.5, "PBEsol": 1.7, "LDA": 1.9, "HSE06": 1.8}, "C33_GPa": {"r²SCAN+rVV10": 371, "r²SCAN": 367, "PBEsol": 349, "LDA": 373, "HSE06": 369}, "C11_GPa": {"r²SCAN+rVV10": 338, "r²SCAN": 335, "PBEsol": 317, "LDA": 337, "HSE06": 341}, "C12_GPa": {"r²SCAN+rVV10": 124, "r²SCAN": 120, "PBEsol": 115, "LDA": 124, "HSE06": 122}, "C13_GPa": {"r²SCAN+rVV10": 89, "r²SCAN": 86, "PBEsol": 84, "LDA": 91, "HSE06": 88}, "C44_GPa": {"r²SCAN+rVV10": 91, "r²SCAN": 92, "PBEsol": 85, "LDA": 90, "HSE06": 94}, "sound_speed_along_c_km_per_s": {"r²SCAN+rVV10": 7.94, "r²SCAN": 7.91, "PBEsol": 7.71, "LDA": 7.88, "HSE06": 7.94}, "gap_eV": {"r²SCAN+rVV10": 1.25, "r²SCAN": 1.23, "PBEsol": 0.8, "LDA": 0.99, "HSE06": 2.15}, "lattice_constants_A": {"r²SCAN+rVV10": [3.173, 5.159], "r²SCAN": [3.18, 5.171], "PBEsol": [3.179, 5.172], "LDA": [3.15, 5.127], "HSE06": [3.181, 5.163]}, "what_explains_them_in_r²SCAN+rVV10": {"c_over_a": 1.626, "mean_u": 0.3772, "least_and_most_buckling_of_a_column_A": [0.51, 0.71], "volume_per_cation_site_A3": 22.49, "density_g_per_cm3": 5.995, "by_element": {"Ga": {"coordination": 4.0, "bond_A": 1.94, "bader_charge_e": 1.67, "born_charge_11_33_e": [2.65, 2.78], "shift_against_N_pm_per_MV_per_cm": 0.25, "shift_against_N_pm_per_percent_of_strain": 0.86}, "Ge": {"coordination": 3.8, "bond_A": 1.864, "bader_charge_e": 2.07, "born_charge_11_33_e": [3.11, 3.26], "shift_against_N_pm_per_MV_per_cm": 0.22, "shift_against_N_pm_per_percent_of_strain": 0.64}, "N": {"coordination": 3.8, "bond_A": 1.928, "bader_charge_e": -1.65, "born_charge_11_33_e": [-2.6, -2.72]}}, "vacancies'_and_guest_anions'_sites": [{"what": "cation vacancy", "bonded_sites": ["N", "N", "N", "N"], "nearest_dopant_A": 3.2, "nearest_vacancy_A": 5.5}, {"what": "cation vacancy", "bonded_sites": ["N", "N", "N", "N"], "nearest_dopant_A": 3.2, "nearest_vacancy_A": 5.5}], "effective_polar_frequency_11_33_per_cm": [544, 520], "ions'_part_of_the_permittivity_33": {"linear": 5.23, "between fields of ±1 MV/cm": 5.23}, "with_the_ions_clamped": {"e33_C_per_m2": -0.81, "C33_GPa": 462}, "ions'_part_of_e33_C_per_m2": {"linear": 1.62, "between strains of ±0.5%": 1.62}}}}, "changes": {"from": "GaN, stress-free", "the wurtzite phase's static permittivity along c": {"r²SCAN+rVV10": 0.24, "r²SCAN": 0.22, "PBEsol": 0.3, "LDA": 0.32, "HSE06": 0.21, "methods_agree_on_the_sign": "yes"}, "the wurtzite phase's e33, in C/m²": {"r²SCAN+rVV10": 0.02, "r²SCAN": 0.01, "PBEsol": 0.03, "LDA": 0.04, "HSE06": 0.02, "methods_agree_on_the_sign": "too close to tell"}, "the wurtzite phase's d33 with its plane clamped, in pm/V": {"r²SCAN+rVV10": 0.22, "r²SCAN": 0.21, "PBEsol": 0.27, "LDA": 0.29, "HSE06": 0.21, "methods_agree_on_the_sign": "yes"}, "the wurtzite phase's thickness coupling kt², in %": {"r²SCAN+rVV10": 0.2, "r²SCAN": 0.1, "PBEsol": 0.2, "LDA": 0.2, "HSE06": 0.2, "methods_agree_on_the_sign": "too close to tell"}, "the wurtzite phase's C33, in GPa": {"r²SCAN+rVV10": -33, "r²SCAN": -32, "PBEsol": -33, "LDA": -36, "HSE06": -32, "methods_agree_on_the_sign": "yes"}}, "r²SCAN+rVV10_structure_of_the_wurtzite_phase": {"cell_A": [[9.518, 0.0, 0.0], [0.0, 10.991, 0.0], [0.0, 0.0, 10.319]], "fractional_positions": {"Ga": "0.0004 0.9996 0.0004; 0.1661 0.2498 0.0015; 0.0005 0.1656 0.2539; 0.1678 0.4167 0.2524; 0.0043 0.9976 0.5001; 0.1660 0.2506 0.4992; 0.9996 0.1654 0.7497; 0.1613 0.4160 0.7490; 0.9986 0.5002 0.9985; 0.1649 0.7504 0.9958; 0.0018 0.6682 0.2570; 0.1673 0.9150 0.2545; 0.9955 0.5067 0.4970; 0.0013 0.6670 0.7449; 0.1662 0.9126 0.7467; 0.3324 0.9993 0.0009; 0.4996 0.2483 0.0009; 0.3349 0.1658 0.2518; 0.4990 0.4185 0.2567; 0.5029 0.2531 0.5002; 0.3316 0.1680 0.7508; 0.3315 0.4989 0.9999; 0.5019 0.7496 0.9988; 0.3290 0.6657 0.2551; 0.5000 0.9163 0.2512; 0.4949 0.7453 0.4966; 0.4997 0.9166 0.7493; 0.6669 0.9992 0.0007; 0.8336 0.2507 0.9994; 0.6655 0.1675 0.2520; 0.6675 0.9991 0.4996; 0.8332 0.2519 0.4986; 0.6687 0.1665 0.7509; 0.8303 0.4170 0.7460; 0.6689 0.5014 0.9958; 0.8332 0.7497 0.9982; 0.8335 0.9168 0.2529; 0.8370 0.7481 0.4966; 0.6674 0.6633 0.7459; 0.8334 0.9152 0.7491", "Ge": "0.3283 0.9988 0.4979; 0.5062 0.4188 0.7487; 0.3385 0.5012 0.4932; 0.3304 0.6702 0.7474; 0.8369 0.4174 0.2569; 0.6680 0.6704 0.2572", "N": "0.9991 0.9998 0.1884; 0.1675 0.2496 0.1908; 0.0008 0.1664 0.4407; 0.1719 0.4202 0.4431; 0.0007 0.9987 0.6896; 0.1670 0.2506 0.6884; 0.9999 0.1669 0.9392; 0.1663 0.4164 0.9370; 0.9968 0.4970 0.1877; 0.1671 0.7497 0.1846; 0.9915 0.6640 0.4348; 0.1722 0.9299 0.4363; 0.9982 0.4992 0.6872; 0.1719 0.7461 0.7041; 0.9982 0.6656 0.9380; 0.1673 0.9182 0.9375; 0.3351 0.9994 0.1880; 0.5008 0.2522 0.1884; 0.3361 0.1627 0.4431; 0.4836 0.4098 0.4374; 0.3338 0.0018 0.6827; 0.4994 0.2561 0.6925; 0.3330 0.1663 0.9383; 0.4981 0.4156 0.9344; 0.3331 0.5000 0.1852; 0.5034 0.7465 0.1879; 0.3416 0.6551 0.4364; 0.4918 0.9202 0.4418; 0.3385 0.5020 0.6870; 0.4944 0.7475 0.6893; 0.3364 0.6644 0.9325; 0.4991 0.9164 0.9375; 0.6664 0.0006 0.1897; 0.8322 0.2556 0.1893; 0.6657 0.1661 0.4398; 0.8492 0.4077 0.4287; 0.6648 0.0000 0.6887; 0.8333 0.2490 0.6881; 0.6666 0.1663 0.9393; 0.8336 0.4157 0.9385; 0.6722 0.5037 0.1914; 0.8284 0.7485 0.1869; 0.6649 0.6911 0.4281; 0.8354 0.9203 0.4397; 0.6617 0.4974 0.7019; 0.8315 0.7495 0.6875; 0.6664 0.6676 0.9377; 0.8331 0.9168 0.9383"}}, "run_times": ["one phase's search with PET-MAD, and its r²SCAN+rVV10 relaxations in our DFT code, 2 runs (94 atoms): 686 to 1,342 s each on 8 vCPUs (AMD EPYC).", "r²SCAN+rVV10 relaxations and responses to fields and strains, for 1 phase, in our DFT code (94 atoms): 127 s on one H200.", "the phases relaxed again in r²SCAN, in our DFT code, with steps from PET-MAD (94 atoms): 83 s on 8 vCPUs (AMD EPYC).", "r²SCAN relaxations and responses to fields and strains, for 1 phase, in our DFT code (94 atoms): 88 s on one H200.", "the phases relaxed again in PBEsol, in our DFT code, with steps from PET-MAD (94 atoms): 35 s on 8 vCPUs (AMD EPYC).", "PBEsol relaxations and responses to fields and strains, for 1 phase, in our DFT code (94 atoms): 79 s on one H200.", "the phases relaxed again in LDA, in our DFT code, with steps from PET-MAD (94 atoms): 37 s on 8 vCPUs (AMD EPYC).", "LDA relaxations and responses to fields and strains, for 1 phase, in our DFT code (94 atoms): 59 s on one H200.", "HSE06 relaxations and responses to fields and strains, for 1 phase, in our DFT code (94 atoms): 227 s on one H200."]}